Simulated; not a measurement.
{"formula": "Sr3In2Sn2", "space_group": "Immm", "property": "Mössbauer parameters", "of": {"nucleus": "119Sn"}, "method": {"name": "r²SCAN", "program": "dft", "known_error": "In our tests its isomer shifts missed 27 measured ones by 0.12 mm/s on average, and its splittings were typically a quarter off, and too large for tin(II)."}, "notes": ["The parameters are for atoms at rest. Velocities are for the γ ray of 23.87 keV. The splitting has the sign of eQVzz, for the excited level's tabulated quadrupole moment Q of −132 mb (Stone, IAEA, INDC(NDS)-0833, 2021).", "The isomer shift is against CaSnO₃ or SnO₂, from the density at the nucleus by a straight line that is fitted to the measured shifts of 27 sites. How well it ranks similar crystals hasn't been tested.", "Spin–orbit coupling is left out, which can move the gradients at and beside In and Sn. In our tests it moved some heavy elements' by next to nothing, and Bi's in Bi₂Se₃ by over half."], "values": {"sites": {"Sn": {"isomer_shift_mm_per_s": 1.93, "quadrupole_splitting_mm_per_s": 0.76, "Vzz_1e21_V_per_m2": -9.08, "asymmetry": 0.27, "Vzz_axis": "along b"}}}, "structure": {"cell": {"a": 4.618, "b": 5.011, "c": 20.668}, "sites": [["Sr", "2a", 0, 0, 0], ["Sr", "4j", 0.5, 0, 0.1838], ["In", "4i", 0, 0, 0.4335], ["Sn", "4j", 0.5, 0, 0.3521]], "relaxed_in": "r²SCAN", "starting_structure": "a calculated one from the Alexandria database"}, "ground_state": {"method": "r²SCAN", "program": "dft", "energy_above_hull_meV_per_atom": 30, "magnetic_order": "none"}, "notes_on_the_results": {"notes": ["By Löwdin's projections, Sn's valence shell holds 1.30 s and 3.08 p electrons, of which the p orbital along the axis of Vzz holds 1.16 electrons, and the two across it 0.96 each on average. These counts move charge from anions to cations, so they compare only between sites with like neighbours, and to about 0.03 electron. In our tests an imbalance of under 0.2 electron followed the gradient poorly. In a few test crystals an s electron was worth about +3.6 mm/s of shift, and a p electron −0.4."]}, "run_times": {"this_property": ["r²SCAN single point with electric field gradients, 2 runs (7 atoms): 9 s (784 k-points) and 17 s (1,728 k-points) on 16 vCPUs (AMD EPYC).", "r²SCAN single point (7 atoms, 384 k-points): 28 s on 4 vCPUs (AMD EPYC).", "Together these used 8.8 vCPU-minutes."]}}